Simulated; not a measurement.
{"material": "amorphous SiO₂/largely crystalline HfO₂ with an oxide layer of 75% Ca and 25% Li", "family": "dipole layers between amorphous silica and largely crystalline hafnia", "design": {"dopant": "Ca", "codopant": "Li", "share": 25}, "added_cations_1e14_per_cm2": {"Ca": 5.44, "Li": 1.81}, "method": "Learned potentials made this structure. NEP89 quenched the two films, and PET-MAD relaxed them, and then, with every mass set to 25 u, melted the middle of the stack at 5000 K, held it at 3200 K for 4.5 ps, cooled it to 1400 K in 9 ps and then to 100 K, and relaxed it. r²SCAN at 500 eV (PAW, Γ point, dipole correction) then relaxed it for up to 12 steps, towards 0.12 eV/Å. Atoms tagged 0 stayed where the potentials put them, and those tagged 2 moved as one body. The undoped stacks' and crystalline oxides' values were calculated beforehand in the DFT code, with the same PAW files. A threshold shift is the vacuum step of a blank, which is the same stack with a layer of HfO₂, less this stack's.", "check_against_measurements": "This method missed its check: for six elements, differences between mean shifts were 0.32 V off, where 0.25 was allowed and predicting no change gives 0.44. That supports a large change's direction, and not its size. The other quantities are unchecked. No measured shift was compared for Ca. No measured shift was compared for Li.", "limits": "There is no silicon channel, gate metal or fixed charge, and the layer was put at the interface by hand. The potentials have no explicit long-range electrostatics. PET-MAD's energies favour large dipoles more than r²SCAN's do, so it probably exaggerates differences between layers. The slab's free faces can set its gap. The melt's height is fixed by an assumed volume for each oxide, which the added thickness mostly repeats.", "note": "This is one small glass. Its step scatters from glass to glass by 0.6 to 1.2 V, depending on the layer, so only the mean of many is a prediction. A state's shares are as the DFT code divides it among the atoms, and another division would give other shares.", "zero_of_the_shifts": "The blank only adds HfO₂ to HfO₂, which should shift nothing, yet its vacuum step lies 0.26 ± 0.05 V from that of the stack with no layer, for an unknown cause. So the zero of these shifts is unsure by about that much, and those from the blank were mostly more negative than the measured ones.", "threshold_shift_of_all_cells_V": {"mean": -0.834, "standard_error": 0.082, "cells": 124, "mean_from_the_stack_with_no_layer": -0.563}, "r2SCAN": {"vacuum_step_hafnia_less_silica_eV": -1.13, "slab_gap_eV": 4.297, "highest_filled_state_shares": {"Si": 0.02, "O": 0.94, "Hf": 0.03, "Ca": 0.02, "Li": 0.0}, "lowest_empty_state_shares": {"Si": 0.04, "O": 0.57, "Hf": 0.22, "Ca": 0.13, "Li": 0.04}, "threshold_shift_V": -0.803, "largest_force_left_eV_per_angstrom": 0.107, "dopants": {"Ca": {"effective_coordination_number": 4.33, "oxygen_bond_angstrom": 2.316, "share_of_its_oxygens_on_Si": 0.57, "share_of_its_oxygens_on_Hf": 0.52}, "Li": {"effective_coordination_number": 2.93, "oxygen_bond_angstrom": 1.891, "share_of_its_oxygens_on_Si": 0.33, "share_of_its_oxygens_on_Hf": 0.83}}, "Si_O_Si_bridges": 43, "oxygens_on_one_Si": 10, "O_O_bonds": 0}, "structure_from_the_learned_potentials": {"cell_angstrom": [10.5, 10.5, 28.0], "elements": "Si O O O O Si Si O O O Si O Si O O Si Si O Si Si O O O O O O O Si O O Si O O O O O O O Si O Si Si O O Si O Si O O O O Si O O O O Si O O O Si O O Si O O Si O O Si Si Si O Hf Hf O O O O O O O O Hf O Hf O O O O O Hf O Hf O Hf O O O O O Hf Hf O O Hf Hf O O O O O Hf Hf O O O O Hf Hf O O O O Hf Hf O O O O Hf Hf O O Hf Hf O Hf Hf O O O Hf O O O Ca O O O Ca O Ca Ca Li Ca Li O Ca", "tags": "000001011011011100101010101100101100001101100101011011011110000110100100221222121111112221212121122121112212111222111122122112111222222112212211111111111111111", "positions_angstrom": [[2.89, 8.423, 5.623], [7.888, 6.806, 5.972], [8.286, 2.009, 6.95], [9.665, 8.575, 5.475], [4.387, 8.602, 5.048], [9.311, 2.223, 12.173], [6.776, 9.222, 8.505], [4.207, 3.745, 9.45], [3.194, 3.427, 13.216], [8.072, 8.752, 7.641], [9.158, 9.935, 13.532], [8.077, 5.203, 10.657], [1.938, 3.24, 6.69], [5.382, 8.997, 9.764], [9.304, 6.582, 12.564], [8.25, 6.331, 9.442], [1.843, 8.073, 8.164], [3.144, 2.26, 6.211], [9.758, 7.833, 11.544], [1.388, 6.0, 6.165], [5.746, 1.909, 10.26], [4.971, 0.527, 5.458], [3.004, 9.363, 12.089], [1.742, 9.541, 5.266], [6.849, 7.029, 9.119], [8.966, 5.626, 8.16], [9.342, 7.399, 10.059], [8.417, 5.18, 12.247], [0.643, 9.047, 7.623], [0.4, 2.81, 6.386], [0.689, 1.211, 9.89], [2.182, 4.626, 5.927], [0.906, 10.185, 10.369], [7.15, 5.511, 13.195], [7.006, 9.18, 5.213], [5.868, 2.868, 5.902], [1.496, 6.551, 7.697], [10.315, 5.756, 5.868], [1.866, 9.036, 11.031], [7.516, 9.91, 9.823], [8.16, 8.385, 6.047], [6.447, 1.688, 11.667], [7.988, 1.906, 11.344], [10.125, 0.452, 5.996], [8.85, 5.644, 6.536], [2.231, 1.809, 9.976], [0.329, 9.528, 6.085], [2.345, 8.16, 9.696], [4.987, 1.571, 7.962], [10.481, 2.056, 11.083], [4.029, 5.73, 12.245], [9.874, 1.693, 6.967], [0.841, 7.978, 11.759], [5.851, 2.578, 12.815], [2.157, 7.042, 5.188], [1.651, 5.67, 13.261], [6.406, 9.39, 10.984], [2.138, 4.348, 10.9], [9.056, 9.209, 12.039], [5.635, 9.435, 7.378], [4.702, 1.822, 6.369], [6.578, 3.609, 8.264], [3.113, 8.473, 7.24], [2.669, 4.758, 12.438], [10.343, 9.254, 14.334], [1.97, 3.516, 8.275], [2.629, 3.376, 9.723], [10.328, 1.296, 8.452], [8.047, 4.34, 6.072], [5.404, 2.75, 8.985], [7.188, 3.207, 6.794], [5.518, 9.542, 5.765], [3.491, 2.117, 21.124], [10.49, 0.647, 22.518], [1.676, 7.605, 17.43], [6.986, 2.117, 21.129], [5.236, 4.604, 22.894], [5.242, 7.046, 22.945], [5.263, 8.8, 19.296], [5.242, 9.854, 22.89], [10.479, 3.488, 17.299], [8.376, 7.055, 15.439], [8.437, 5.972, 18.552], [3.516, 10.084, 18.806], [8.749, 0.788, 19.118], [10.485, 4.912, 18.668], [10.488, 4.645, 20.937], [10.485, 7.368, 21.132], [10.496, 9.896, 20.933], [7.111, 8.698, 17.254], [1.743, 9.851, 22.888], [7.084, 7.557, 13.945], [3.488, 4.646, 20.939], [3.595, 4.713, 18.82], [10.488, 2.12, 21.131], [6.876, 4.687, 18.813], [1.648, 8.758, 19.288], [3.489, 7.366, 21.135], [8.736, 4.604, 22.893], [10.49, 6.299, 17.164], [6.993, 7.364, 21.126], [1.72, 2.177, 17.727], [8.802, 7.578, 17.363], [8.803, 8.726, 19.248], [1.743, 1.793, 22.941], [3.491, 0.647, 22.516], [5.166, 2.066, 17.18], [8.735, 7.049, 22.952], [7.687, 9.585, 14.182], [7.229, 0.92, 17.083], [5.272, 0.727, 18.716], [3.495, 9.891, 20.934], [6.989, 5.898, 22.521], [8.737, 3.234, 21.42], [5.227, 3.434, 19.326], [5.357, 7.3, 14.719], [2.015, 5.963, 18.599], [2.075, 7.325, 15.553], [6.988, 0.649, 22.52], [8.738, 8.484, 21.417], [3.264, 0.985, 17.212], [1.736, 4.601, 22.893], [8.743, 9.857, 22.885], [3.48, 3.49, 17.242], [8.736, 2.166, 17.682], [1.738, 8.482, 21.417], [3.364, 8.751, 17.36], [1.69, 0.801, 19.165], [5.186, 1.575, 15.32], [5.236, 1.798, 22.947], [5.238, 3.237, 21.419], [5.242, 8.482, 21.418], [1.732, 7.043, 22.947], [6.989, 9.894, 20.936], [10.484, 5.897, 22.523], [6.972, 10.03, 18.763], [1.717, 3.524, 19.271], [1.74, 3.235, 21.417], [3.486, 5.896, 22.524], [8.75, 3.513, 19.257], [8.737, 1.797, 22.946], [6.99, 4.642, 20.938], [10.482, 10.124, 18.877], [10.481, 8.851, 17.233], [6.499, 8.061, 11.933], [6.052, 0.126, 12.002], [4.005, 1.361, 13.427], [9.2, 3.798, 12.673], [5.238, 5.795, 18.281], [9.383, 1.095, 13.369], [3.176, 7.501, 13.621], [0.007, 1.011, 17.176], [4.989, 6.829, 10.414], [0.153, 6.696, 14.61], [6.772, 0.403, 15.288], [5.239, 4.427, 13.786], [0.23, 10.106, 15.856], [6.981, 3.444, 17.253], [5.199, 7.637, 17.028]]}, "structure_after_r2SCAN": {"cell_angstrom": [10.5, 10.5, 28.0], "elements": "Si O O O O Si Si O O O Si O Si O O Si Si O Si Si O O O O O O O Si O O Si O O O O O O O Si O Si Si O O Si O Si O O O O Si O O O O Si O O O Si O O Si O O Si O O Si Si Si O Hf Hf O O O O O O O O Hf O Hf O O O O O Hf O Hf O Hf O O O O O Hf Hf O O Hf Hf O O O O O Hf Hf O O O O Hf Hf O O O O Hf Hf O O O O Hf Hf O O Hf Hf O Hf Hf O O O Hf O O O Ca O O O Ca O Ca Ca Li Ca Li O Ca", "tags": "000001011011011100101010101100101100001101100101011011011110000110100100221222121111112221212121122121112212111222111122122112111222222112212211111111111111111", "positions_angstrom": [[2.89, 8.423, 5.623], [7.888, 6.806, 5.972], [8.286, 2.009, 6.95], [9.665, 8.575, 5.475], [4.387, 8.602, 5.048], [9.258, 2.29, 12.046], [6.776, 9.222, 8.505], [4.198, 3.818, 9.38], [3.24, 3.439, 13.045], [8.072, 8.752, 7.641], [9.104, 9.991, 13.432], [7.985, 5.302, 10.601], [1.938, 3.24, 6.69], [5.353, 9.058, 9.754], [9.305, 6.601, 12.488], [8.251, 6.413, 9.395], [1.843, 8.073, 8.164], [3.144, 2.26, 6.211], [9.768, 7.866, 11.502], [1.388, 6.0, 6.165], [5.596, 1.989, 10.313], [4.971, 0.527, 5.458], [3.004, 9.452, 12.056], [1.742, 9.541, 5.266], [6.863, 7.158, 9.074], [8.966, 5.626, 8.16], [9.38, 7.434, 10.007], [8.36, 5.249, 12.178], [0.643, 9.047, 7.623], [0.4, 2.81, 6.386], [0.705, 1.255, 9.873], [2.182, 4.626, 5.927], [0.899, 10.233, 10.363], [7.099, 5.593, 13.124], [7.006, 9.18, 5.213], [5.868, 2.868, 5.902], [1.496, 6.551, 7.697], [10.315, 5.756, 5.868], [1.864, 9.092, 11.011], [7.501, 9.964, 9.795], [8.16, 8.385, 6.047], [6.475, 1.758, 11.619], [7.977, 1.991, 11.133], [10.125, 0.452, 5.996], [8.85, 5.644, 6.536], [2.256, 1.84, 9.988], [0.329, 9.528, 6.085], [2.337, 8.19, 9.693], [4.987, 1.571, 7.962], [10.494, 2.137, 11.034], [3.996, 5.792, 12.172], [9.874, 1.693, 6.967], [0.849, 8.028, 11.748], [5.985, 2.623, 12.833], [2.157, 7.042, 5.188], [1.624, 5.636, 13.213], [6.391, 9.457, 10.947], [2.11, 4.422, 10.823], [9.021, 9.227, 11.957], [5.635, 9.435, 7.378], [4.702, 1.822, 6.369], [6.578, 3.609, 8.264], [3.113, 8.473, 7.24], [2.664, 4.792, 12.352], [10.32, 9.36, 14.216], [1.97, 3.516, 8.275], [2.64, 3.409, 9.708], [10.328, 1.296, 8.452], [8.047, 4.34, 6.072], [5.376, 2.776, 8.97], [7.188, 3.207, 6.794], [5.518, 9.542, 5.765], [3.314, 2.248, 20.932], [10.313, 0.777, 22.325], [1.522, 7.718, 17.296], [6.809, 2.247, 20.936], [5.059, 4.735, 22.702], [5.064, 7.176, 22.753], [5.092, 8.922, 19.095], [5.065, 9.984, 22.698], [10.297, 3.623, 17.108], [8.313, 7.112, 15.292], [8.266, 6.084, 18.373], [3.338, 10.225, 18.622], [8.584, 0.916, 18.937], [10.31, 5.014, 18.497], [10.31, 4.775, 20.745], [10.308, 7.498, 20.94], [10.319, 10.026, 20.741], [6.956, 8.8, 17.06], [1.566, 9.981, 22.696], [6.996, 7.631, 13.87], [3.311, 4.776, 20.746], [3.432, 4.821, 18.627], [10.312, 2.25, 20.939], [6.704, 4.799, 18.617], [1.48, 8.89, 19.113], [3.312, 7.496, 20.942], [8.56, 4.735, 22.7], [10.344, 6.416, 17.022], [6.816, 7.494, 20.934], [1.545, 2.303, 17.53], [8.655, 7.696, 17.207], [8.634, 8.852, 19.06], [1.566, 1.923, 22.748], [3.314, 0.777, 22.323], [5.0, 2.16, 16.998], [8.558, 7.179, 22.76], [7.64, 9.643, 14.089], [7.061, 1.026, 16.915], [5.105, 0.848, 18.537], [3.318, 10.021, 20.741], [6.812, 6.028, 22.329], [8.56, 3.365, 21.227], [5.06, 3.553, 19.135], [5.261, 7.377, 14.617], [1.865, 6.088, 18.457], [1.982, 7.335, 15.449], [6.811, 0.779, 22.328], [8.561, 8.615, 21.224], [3.092, 1.11, 17.043], [1.559, 4.731, 22.701], [8.566, 9.988, 22.693], [3.322, 3.607, 17.045], [8.565, 2.278, 17.496], [1.561, 8.612, 21.224], [3.179, 8.904, 17.178], [1.508, 0.94, 18.978], [5.024, 1.592, 15.165], [5.06, 1.928, 22.755], [5.061, 3.367, 21.227], [5.065, 8.613, 21.226], [1.556, 7.173, 22.754], [6.812, 10.024, 20.744], [10.307, 6.027, 22.33], [6.804, 10.142, 18.572], [1.54, 3.644, 19.073], [1.562, 3.365, 21.225], [3.309, 6.026, 22.332], [8.571, 3.629, 19.064], [8.56, 1.928, 22.754], [6.813, 4.772, 20.746], [10.313, 10.255, 18.691], [10.331, 8.964, 17.064], [6.475, 8.116, 11.87], [6.084, 0.196, 11.971], [3.994, 1.343, 13.207], [9.124, 3.851, 12.576], [5.069, 5.901, 18.079], [9.272, 1.154, 13.227], [3.093, 7.534, 13.552], [-0.165, 1.132, 16.99], [4.989, 6.882, 10.374], [0.088, 6.607, 14.566], [6.643, 0.472, 15.147], [5.221, 4.444, 13.738], [0.159, 10.221, 15.729], [6.796, 3.56, 17.048], [5.011, 7.777, 16.893]]}, "run_times": ["melt and quench of 2 cells with the learned potential PET-MAD, 64 runs (159 atoms): 1,928 to 5,851 s each on 4 vCPUs (AMD EPYC, Intel Xeon).", "r²SCAN relaxation, 124 runs (159 atoms): 124 to 1,254 s each on 16 vCPUs (AMD EPYC, Intel Xeon).", "HSE06 single point, 4 runs (159 atoms): 362 to 1,818 s each on 16 vCPUs (AMD EPYC, Intel Xeon)."]}